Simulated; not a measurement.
{"formula": "AgAlS2", "space_group": "R-3m", "property": "Seebeck coefficient against doping and temperature", "of": {"carriers": "holes"}, "method": {"name": "Boltzmann equation at a constant relaxation time, on HSE06's bands with spin–orbit coupling, as our own script fitted them to its levels and r²SCAN's", "program": "The DFT code and BoltzTraP2 26.3.1", "known_error": "In our only tests with gaps over 1 eV in r²SCAN, on three oxides and TiCoSb, whose gaps reach 2.2 eV, it fell short of all 14 measured coefficients, typically by a third."}, "notes": ["BoltzTraP2 interpolated the bands from 527 k-points that symmetry leaves distinct, and misses further points near the edges by about 2 meV.", "Each mass is that of one parabolic band with as many holes and the same conductivity or Seebeck coefficient.", "The values without an axis are for grains of all orientations side by side.", "While one sign of carrier conducts, the coefficient depends on how the relaxation time changes with energy, and not on its length. The second set of values has scattering in proportion to the density of states, which in doped crystals missed measurements by more, nearly always falling short, and sometimes had the wrong sign.", "Doping only moves the Fermi level in the static crystal's bands, which is crude at 10²¹ per cm³. Phonon drag and polarons are left out, and whether the crystal can be so doped or so heated isn't calculated.", "The remaining notes are on the crystal's structure and ground state.", "r²SCAN puts Cu's and Ag's filled d levels too high, so such a compound's gap is typically 0.6 to 1.1 eV too narrow, and can close."], "caution": "Some of these results are doubtful; see the notes after them.", "structure": {"cell": {"a": 3.53, "c": 21.859}, "sites": [["Ag", "3a", 0, 0, 0], ["Al", "3b", 0, 0, 0.5], ["S", "6c", 0, 0, 0.108]], "relaxed_in": "r²SCAN", "starting_structure": "a calculated one from the Alexandria database"}, "values": {"net_doping_per_cm3": [1e+18, 1e+19, 1e+20, 1e+21], "seebeck_coefficient_microvolt_per_K": {"300 K": [625, 427, 234, 73], "600 K": [707, 509, 312, 131], "900 K": [758, 560, 362, 175]}, "seebeck_coefficient_with_scattering_by_density_of_states_microvolt_per_K": {"300 K": [573, 376, 190, 57], "600 K": [668, 470, 275, 100], "900 K": [715, 517, 320, 133]}, "seebeck_coefficient_by_axis_microvolt_per_K": {"a": {"300 K": [623, 425, 232, 72], "600 K": [706, 508, 311, 131], "900 K": [758, 560, 363, 176]}, "c": {"300 K": [630, 433, 240, 75], "600 K": [711, 513, 316, 130], "900 K": [757, 559, 361, 171]}}, "conductivity_over_relaxation_time_1e18_per_ohm_m_s": {"300 K": [0.039, 0.39, 3.9, 33], "600 K": [0.035, 0.35, 3.4, 31], "900 K": [0.032, 0.32, 3.2, 30]}, "conductivity_over_relaxation_time_by_axis_1e18_per_ohm_m_s": {"a": {"300 K": [0.047, 0.47, 4.6, 38], "600 K": [0.041, 0.41, 4.0, 36], "900 K": [0.037, 0.37, 3.7, 35]}, "c": {"300 K": [0.025, 0.25, 2.4, 22], "600 K": [0.023, 0.23, 2.3, 21], "900 K": [0.021, 0.21, 2.1, 20]}}, "fermi_level_below_the_valence_band_top_eV": {"300 K": [-0.12, -0.06, 0.0, 0.12], "600 K": [-0.3, -0.19, -0.06, 0.1], "900 K": [-0.5, -0.33, -0.14, 0.07]}, "conductivity_mass_in_electron_masses": {"300 K": [0.71, 0.72, 0.73, 0.86], "600 K": [0.81, 0.81, 0.82, 0.9], "900 K": [0.88, 0.89, 0.89, 0.95]}, "seebeck_mass_in_electron_masses": {"300 K": [2.8, 2.8, 2.8, 2.5], "600 K": [2.6, 2.6, 2.6, 2.5], "900 K": [2.6, 2.6, 2.6, 2.6]}, "highest_power_factor_over_relaxation_time_1e10_W_per_m_K2_s": {"300 K": 25, "600 K": 55, "900 K": 91}, "doping_at_that_power_factor_per_cm3": {"300 K": 3e+20, "600 K": 7e+20, "900 K": 1e+21}, "seebeck_coefficient_at_that_power_factor_microvolt_per_K": {"300 K": 157, "600 K": 158, "900 K": 175}, "gap_of_these_bands_eV": 2.64}, "ground_state": {"method": "r²SCAN", "program": "dft", "energy_above_hull_meV_per_atom": 57, "magnetic_order": "none"}, "notes_on_the_results": {"notes": ["The bands are r²SCAN's, corrected by a fit to HSE06's own levels at 60 k-points. Near the edges the fit misses a point that is left out of it by about 1 meV, on average.", "The bands have a gap of 2.64 eV, against a gap of 2.15 eV in r²SCAN with spin–orbit coupling.", "Within 0.3 eV of their top, the valence bands have maxima at a point near k = (0, 0.13, 1.04) (6 valleys) and at the zone-boundary point k = (0, 0, 1.5) (one valley, 0.13 eV lower). Here k is in the reciprocal axes of the conventional cell. Valleys with a barrier of under 15 meV between them count as one.", "The highest power factor is sought among the dopings of 10¹⁷ to 10²¹ per cm³ that give the coefficient the carriers' own sign, and leave the Fermi level within 0.5 eV of the gap. At 900 K it is still rising at one of those limits.", "The remaining notes are on the crystal's structure and ground state.", "The crystal lies 57 meV per atom above another structure of this formula, a measured one (COD 1509153) in space group I-42d."]}, "run_times": {"this_property": ["r²SCAN+SOC single point with band energies, 4 runs (4 atoms, 196 k-points): from 9 s (bands at 15 k-points) to 17 s (bands at 66 k-points) on 4 vCPUs (Intel Xeon), summing to 47 s.", "r²SCAN+SOC single point with band energies, 2 runs (4 atoms, 196 k-points): 7 s (bands at 247 k-points) and 11 s (bands at 259 k-points) on 16 vCPUs.", "Gaussian-process model of a hybrid's correction to the bands, 3 runs: 1 s each on 4 vCPUs (AMD EPYC), summing to 3 s.", "HSE06+SOC single point with band energies, 2 runs (4 atoms, 81 k-points, light settings): 13 s (bands at 20 k-points) and 52 s (bands at 28 k-points) on 16 vCPUs.", "BoltzTraP2, band interpolation and Boltzmann transport (4 atoms, 5 bands, 527 irreducible k-points): 6 s on 4 vCPUs (AMD EPYC).", "BoltzTraP2, band interpolation and search for valleys (4 atoms, 5 bands, 527 irreducible k-points): 5 s on 4 vCPUs (AMD EPYC).", "Together these used 26 vCPU-minutes."]}}